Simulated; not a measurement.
{"step": "RhH(PF3)4* → Rh(PF3)4* + H*", "covered_by": "H*, 12 in the cell, or 7.6 a nm²", "face": "Rh(111)", "about": "Part of a network of reactions for the thermal atomic layer deposition of Rh on itself. The slab was cut from the crystal at rev-vdW-DF2's lattice (a = 3.811 Å), and is 6.6 Å thick, with its lowest 50% of atoms held. In rev-vdW-DF2's tests of this slab with Cl, CO and an adatom, a finer k-mesh than the energies' moved an energy of adsorption by up to 0.01 eV (0.6%), a wider cell (where the site was the same) by 0.04 eV (2.1%), and more held layers by 0.06 eV (3.0%), where the percentages are of those energies' mean size. The clean slab has no moment in rev-vdW-DF2, but r²SCAN+rVV10 has a magnetic state that is 3 meV an atom lower, which isn't used.", "method": "Plane-wave PAW DFT in our DFT code. rev-vdW-DF2 made the structures and vibrations, from starts that learned potentials proposed, and r²SCAN+rVV10, optB88-vdW and RPBE are single points on those structures. optB88-vdW is close kin to rev-vdW-DF2, so their agreement shows little. RPBE has no dispersion, so it binds large fragments too weakly, to the slab and to each other. A star marks what is adsorbed. Energies are electronic, with no zero-point energy unless they say so. PET-MAD ran with D3 dispersion. The slab is Rh100, with its lowest 50 atoms held, in a cell of 1.57 nm² by 25 Å, with a dipole correction. Its k-mesh is 2×2 shifted for structures and 3×3 for energies, which are extrapolated from a Gaussian smearing of 0.2 eV. Each energy had a search for lower electronic states. rev-vdW-DF2's also tested for a magnet, and the other methods have spin only where it found one. In a bond or a structure the slab's atoms are marked (s) and the layer's (l), and z is from the slab's highest atom under the layer alone. Atoms count as bonded within 1.22 times the sum of their covalent radii plus 0.1 Å, and hollows of different stacking aren't told apart. Wavenumbers are with the slab held still, so by the reduced mass the stretch of a bond to one of its atoms is too low, by up to about half where that atom is much the lighter. The layer is held still too, so the stretch of a heavy atom's bond to one of its light atoms can be several times too low. The layer's copies are spectators, and whatever the equation names is added to them. Every structure has that same count, which stay whole on the slab but are arranged anew, and its energy is taken against the layer alone, as its own search arranged it, which needn't be the lowest way. What is added can squeeze the spectators into the rest of a small cell, which can cost more than on a wide face at this coverage. Only a metal atom that is added, bare or in a complex, may bond to spectators, and not if one of its ligands is their like. Any other bond to one counts as another species, and so as another step. Whether such a layer would form, or last at a process's temperature, isn't tested here. Each reactant and product is at its lowest found, in a cell of its own with the whole layer. But RhH(PF3)4* was sought by landing the free molecule, so a lower form may lie behind a barrier. A path may pass through such a form, and the values still count from the given one.", "the_layer_alone_in_rev-vdW-DF2": {"copies_by_their_bonds": {"H to 3 Rh": 12}}, "search": "The learned potential PET-MAD began 18 scans and 40 guesses with the bonds half made, tried tops in 64 further arrangements of the spectators, and refined the lowest. DFT tried 3 of its lowest paths, and a lower one may exist. Moves between sites, of the spectators too, are taken to be faster than the step.", "known_errors": ["Against 15 barriers of small molecules on Ru, Rh, Ir and NiAl, derived from measurements (three are those of functionals that match molecular beams, one of them RPBE), the mean absolute error was 0.41 eV (46% of the mean size) in rev-vdW-DF2, 0.50 (55%) in r²SCAN+rVV10, 0.35 (39%) in optB88-vdW and 0.16 (18%) in RPBE. On average rev-vdW-DF2 put the 7 from the gas 0.56 eV (77%) too low, the 5 splittings on the surface 0.29 eV (31%) too low and the 3 recombinations 0.28 eV (22%) too high. In rev-vdW-DF2, 29 differences between them of over 0.2 eV (0.87 on average) were 58% off, and 86% had the right sign. So rev-vdW-DF2 missed our pass mark (0.2 eV and 25%, with differences under 50% off and 85% right in sign). RPBE met it. Trends between faces are barely tested. No measured case had a halogen, a precursor or a large ligand, or was on Mo or a silicide.", "In all 26 whole reactions that were checked against tabulated enthalpies (of metal halides, carbonyls and RuO₄), all four methods put the way from the gaseous precursor to the film too far uphill, by a mean 1.6 to 1.9 eV a molecule (47% to 57% of the mean size). Their spread doesn't show this error, and how it's shared among the steps is unknown.", "That check is of clean faces. Among spectators only two values were checked, water's binding among O on Ru and CO's barrier to burning among O on Rh (with 0.44 of a layer, against the measured 0.5), and the mean absolute error was 0.18 eV (20% of the mean size) in rev-vdW-DF2, 0.33 (37%) in r²SCAN+rVV10, 0.18 (21%) in optB88-vdW and 0.27 (30%) in RPBE. These are too few for a pass.", "A lower arrangement may exist. A fragment that is no step's reactant has seldom had such a start.", "Of 161 random states and tops on covered faces, a search twice as long from another seed found one lower by over 0.1 eV for 29 (18%), by 1.12 eV at most, and only a higher one for 25. It found one for 1 of the 2 that had none.", "In 14 random cases with no spin in the narrower cells, VASP's r²SCAN+rVV10 gave the saddles' heights over their two ends within 0.008 eV of this program's on average (1.0% of their mean size), and 0.04 eV at worst."], "outcome": "The top is a saddle that was converged on DFT's forces, with a negative curvature along its mode. DFT relaxations from its two sides gave the structures before and after it. Those could stop at 0.05 eV/Å, so either may be a shelf and no true minimum.", "top_above_the_reactants_eV": {"covered": {"rev-vdW-DF2": 0.15, "r²SCAN+rVV10": 0.17, "optB88-vdW": 0.17, "RPBE": 0.22, "range": "0.07 eV, 39% of their mean size (0.02 eV without RPBE)"}}, "top_above_the_free_molecule_eV": {"covered": {"rev-vdW-DF2": -1.34, "r²SCAN+rVV10": -2.35, "optB88-vdW": -1.38, "RPBE": 1.41, "range": "3.76 eV, 232% of their mean size (1.01 eV without RPBE)", "signs": "differ, but only by RPBE's"}, "clean": {"rev-vdW-DF2": -1.82, "r²SCAN+rVV10": -2.88, "optB88-vdW": -1.85, "RPBE": 0.84}}, "rise_of_the_top_from_the_clean_face_eV": {"rev-vdW-DF2": 0.48, "r²SCAN+rVV10": 0.53, "optB88-vdW": 0.47, "RPBE": 0.56, "range": "0.09 eV, 18% of their mean size (0.06 eV without RPBE)", "signs": "agree"}, "entrance": "PET-MAD pressed the molecule through the layer onto the slab and lifted it off in several ways, and DFT relaxed only the highest point of the lowest one or two, with the height of its centre held and springs that keep its bonds from stretching far, which can raise it. A point whose layer then moved by over 0.8 Å is passed over, so the easiest way in may be lower. It lay 3.5 Å from the slab, and at -0.27 eV against the free molecule in rev-vdW-DF2. So no clear barrier over the gas was seen, but the potential may hide one further in.", "rates": {"about": "By transition-state theory, at kT/h over the highest in free energy of the top and the two sides, with no tunnelling, diffusion or count of equivalent paths. Where two fragments meet, a constant is per site, and is to be multiplied by both coverages. The adsorbate's atoms vibrate harmonically on a rigid slab, with imaginary modes and those under 50 cm⁻¹ raised to that, which understates the entropy of what is loosely bound. They leave out the layer's own vibrations and the entropy of its arrangements. The products apart have no energy here, so no rise to them is counted.", "°C": [200, 300, 400], "forward": {"rev-vdW-DF2_zero_point_change_to_the_top_eV": -0.05, "rev-vdW-DF2_prefactor_over_the_top_at_300_°C_per_s": "5.7e+12", "log10_rate_constant_per_s": {"rev-vdW-DF2": [11.6, 11.8, 12.0], "r²SCAN+rVV10": [11.4, 11.7, 11.9], "optB88-vdW": [11.4, 11.7, 11.9], "RPBE": [10.8, 11.2, 11.5], "range": [0.8, 0.6, 0.5], "range_without_RPBE": [0.2, 0.1, 0.1]}}, "from_the_gas": {"about": "Of an ideal gas that is trapped at every collision, and then either leaves or takes this step, on 15 sites a nm². It assumes a free way to where the path begins, which may be a ready hole in the layer, so the real chance may be orders of magnitude lower.", "collisions_per_site_and_s_at_10_Pa": [3800.0, 3400.0, 3200.0], "log10_chance_per_collision_if_the_way_in_is_free": {"rev-vdW-DF2": [0.0, 0.0, 0.0], "r²SCAN+rVV10": [0.0, 0.0, 0.0], "optB88-vdW": [0.0, 0.0, 0.0], "RPBE": [-22.2, -19.5, -17.5], "range": [22.2, 19.5, 17.5], "range_without_RPBE": [0.0, 0.0, 0.0]}}}, "in_rev-vdW-DF2": {"apart": {"RhH(PF3)4*": "Rh to 3 Rh; P to 1 Rh (×3); H to 3 Rh", "H*": "H to 3 Rh"}, "along_the_path": {"before": {"eV_against_the_top_on_the_structures_mesh": -0.14, "parting_Rh1–H18_Å": 1.81, "bonded": "Rh to 3 Rh; P to 1 Rh (×3); H to 3 Rh"}, "top": {"eV_against_the_top_on_the_structures_mesh": 0.0, "parting_Rh1–H18_Å": 2.4, "bonded": "Rh to 3 Rh; P to 1 Rh (×3); F to 1 Rh; H to 3 Rh"}, "after": {"eV_against_the_top_on_the_structures_mesh": -0.12, "parting_Rh1–H18_Å": 3.4, "bonded": "Rh to 3 Rh; P to 1 Rh (×3); F to 1 Rh; H to 3 Rh"}}, "at_the_top": {"bonds_to_the_slab_Å": {"Rh1–Rh(s)": [2.8, 2.81, 2.81], "P7–Rh(s)": [2.26], "P11–Rh(s)": [2.27], "P15–Rh(s)": [2.27], "F17–Rh(s)": [2.38], "H18–Rh(s)": [1.74, 1.74, 1.74]}, "own_bonds_Å": {"Rh1–P3": 2.22, "F2–P3": 1.57, "P3–F4": 1.57, "P3–F5": 1.57, "Rh1–P7": 2.44, "F6–P7": 1.65, "P7–F8": 1.6, "P7–F9": 1.59, "Rh1–P11": 2.4, "F10–P11": 1.66, "P11–F12": 1.6, "P11–F13": 1.59, "Rh1–P15": 2.38, "F14–P15": 1.59, "P15–F16": 1.59, "P15–F17": 1.68}, "bader_charge_e": -0.4, "bader_charges_e": {"Rh1": -0.09, "F2": -0.78, "P3": 2.48, "F4": -0.78, "F5": -0.78, "F6": -0.79, "P7": 2.27, "F8": -0.79, "F9": -0.79, "F10": -0.79, "P11": 2.27, "F12": -0.79, "F13": -0.79, "F14": -0.79, "P15": 2.23, "F16": -0.79, "F17": -0.77}, "work_function_eV": {"the_layer_alone": 5.48, "with_it": 5.9}, "wavenumbers_cm-1": "445i 34 37 42 45 47 55 87 90 93 100 104 110 136 145 147 155 160 166 170 174 187 202 203 208 224 228 249 305 309 315 360 361 395 399 401 486 489 491 505 553 602 622 745 747 761 794 803 806 844 853 854 1350 1360", "to_the_nearest_spectators_Å": ["F10–H(l) 2.77", "F6–H(l) 2.83", "F14–H(l) 3.13"], "structure_Å": "Rh1 0.00 0.00 2.46; F2 -0.99 -0.97 5.45; P3 0.01 -0.03 4.68; F4 -0.29 1.29 5.47; F5 1.33 -0.45 5.44; F6 3.70 1.72 2.33; P7 2.22 1.01 2.41; F8 1.81 2.07 3.53; F9 2.85 -0.22 3.20; F10 -3.25 2.43 2.31; P11 -1.92 1.44 2.42; F12 -2.70 0.60 3.53; F13 -1.16 2.59 3.22; F14 -1.82 -2.18 3.17; P15 -0.45 -2.34 2.38; F16 0.62 -2.74 3.49; F17 -0.81 -3.97 2.21; H18 0.00 0.02 0.06; Rh(s) 1.50 0.88 0.26; Rh(s) -0.03 -1.71 0.24; Rh(s) -1.48 0.90 0.26; Rh(s) -1.37 -3.91 -0.10; H(l) -2.69 4.78 0.96; H(l) 5.46 -0.02 0.95; H(l) -4.05 -2.33 0.98"}}, "notes": ["RhH(PF3)4* is bound differently on the clean face (Rh to 3 Rh; P to 1 Rh (×3); H to 3 Rh), so the two faces' values are of unlike states.", "Where a top lies below the reactants or the products, the barrier is only the rise to the higher of those.", "In RPBE the reactant lies above the free molecule at this structure, so barriers and rates from that state mean little there."], "run_times": ["a search for a fragment's layers with the learned potential PET-MAD (137 atoms): 1,607 s on 16 vCPUs (AMD EPYC).", "anneals by molecular dynamics, and relaxations with a learned potential, and not DFT (112 atoms): 58 s on one shared H100.", "relaxations with a learned potential, and not DFT (112 atoms): 1 s on one shared H100.", "rev-vdW-DF2 relaxation of a slab in our DFT code, 4 runs (112 atoms): 64 to 84 s each on 16 vCPUs (AMD EPYC).", "rev-vdW-DF2 single point on a slab in our DFT code, with a search for lower electronic states, 4 runs (112 to 130 atoms): 107 to 942 s each on 16 vCPUs (AMD EPYC, Intel Xeon).", "a search for a fragment's poses with the learned potential PET-MAD (118 atoms): 1,886 s on 16 vCPUs (AMD EPYC).", "a search for a step's saddles with the learned potential PET-MAD, 2 runs (118 to 130 atoms): 1,402 to 1,923 s each on 16 vCPUs (AMD EPYC).", "a search for a fragment's poses among spectators with the learned potential PET-MAD (130 atoms): 1,847 s on 16 vCPUs (Intel Xeon).", "rev-vdW-DF2 search for a saddle and its ends in our DFT code, with the learned potential PET-MAD choosing the steps (130 atoms): 2,685 s on 16 vCPUs (Intel Xeon).", "r²SCAN+rVV10 single point on a slab in our DFT code, with a search for lower electronic states, 2 runs (112 to 130 atoms): 279 to 1,270 s each on 16 vCPUs (AMD EPYC, Intel Xeon).", "optB88-vdW single point on a slab in our DFT code, with a search for lower electronic states, 2 runs (112 to 130 atoms): 93 to 122 s each on 16 vCPUs (AMD EPYC).", "RPBE single point on a slab in our DFT code, with a search for lower electronic states, 2 runs (112 to 130 atoms): 67 to 233 s each on 16 vCPUs (AMD EPYC, Intel Xeon).", "rev-vdW-DF2 force constants of an adsorbate by finite differences in our DFT code, 3 runs (130 atoms): 1,707 to 3,211 s each on 16 vCPUs (Intel Xeon)."]}